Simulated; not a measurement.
{"formula": "CsTlMoCl6", "space_group": "P312", "property": "electric field gradients and quadrupole couplings", "method": {"name": "r²SCAN+U+rVV10 (U = 2.7 eV on Mo)", "program": "dft", "known_error": "In our tests on 74 crystals, none a known magnet or with a U, 83 quadrupole couplings lay typically 10% from the measured ones, but small ones can be far off, and in four salts with nearly degenerate d orbitals Fe's Mössbauer splittings were mostly 1.6 to 3 times too large."}, "notes": ["The gradients are for atoms at rest. Vzz is the tensor's principal value of largest size. A coupling is the size of eQVzz/h, for the isotope's tabulated quadrupole moment Q (Stone, IAEA, INDC(NDS)-0833, 2021).", "Spin–orbit coupling is left out, which can move the gradients at and beside Tl. In our tests it moved some heavy elements' by next to nothing, and Bi's in Bi₂Se₃ by over half.", "We haven't compared a gradient at Tl with measurement, so the known error doesn't cover it.", "The gradients are those of the magnetic state, whose order, uneven filling of the orbitals or slight distortion can give a site a gradient or an asymmetry that the structure's symmetry forbids. Where it makes a site's atoms differ, the largest is given. An NQR line leaves out the hyperfine field of that order, which would split it.", "The remaining notes are on the crystal's structure and ground state.", "r²SCAN+U+rVV10 can choose the wrong magnetic order, or give one to a crystal that really has none."], "caution": "The crystal's structure or ground state is in some doubt; see the notes after the results.", "values": {"sites": {"Cs": {"Vzz_1e21_V_per_m2": 0.23, "asymmetry": 0.0, "isotope": "133Cs", "quadrupole_coupling_size_MHz": 0.019, "highest_NQR_line_MHz": 0.004}, "Tl": {"Vzz_1e21_V_per_m2": 8.37, "asymmetry": 0.0}, "Mo": {"Vzz_1e21_V_per_m2": 14.5, "asymmetry": 0.0, "isotope": "95Mo", "quadrupole_coupling_size_MHz": 7.7, "highest_NQR_line_MHz": 2.31}, "Cl": {"Vzz_1e21_V_per_m2": 11.5, "asymmetry": 0.41, "Vzz_axis": "towards a neighbouring Mo", "isotope": "35Cl", "quadrupole_coupling_size_MHz": 22.7, "highest_NQR_line_MHz": 11.7}}}, "structure": {"cell": {"a": 7.532, "c": 6.469}, "sites": [["Cs", "1a", 0, 0, 0], ["Tl", "1d", "1/3", "2/3", 0.5], ["Mo", "1f", "2/3", "1/3", 0.5], ["Cl", "6l", 0.4109, 0.0708, 0.7163]], "relaxed_in": "r²SCAN+U+rVV10 (U = 2.7 eV on Mo)", "starting_structure": "a calculated one from the Alexandria database"}, "ground_state": {"method": "r²SCAN+U+rVV10", "program": "dft", "energy_above_hull_meV_per_atom": 115, "magnetic_order": "antiferromagnetic", "kind_of_order_is_decided_in_this_method": false}, "notes_on_the_results": {"notes": ["By Löwdin's projections, Cl's p orbital along the axis of Vzz holds 1.68 electrons, and the two across it 1.86 each on average. These counts move charge from anions to cations, so they compare only between sites with like neighbours, and to about 0.03 electron. In our tests an imbalance of under 0.2 electron followed the gradient poorly.", "The remaining notes are on the crystal's structure and ground state.", "The magnetic order is undecided, since the lowest states are too close to rank with confidence.", "The gap depends on the order: in r²SCAN+U+rVV10 and on the same k-points, another state, with a net moment of 2.0 μB per formula unit, has a gap that is 0.14 eV narrower.", "The electrons with a U may settle in several states, and this is the lowest that a search found in this cell.", "The gap in r²SCAN+U+rVV10 may be too narrow, but a U on Mo or W can also open a gap in a crystal that is really a metal."]}, "run_times": {"this_property": ["r²SCAN+U+rVV10 single point with electric field gradients (18 atoms, 75 k-points, spin-polarised): 34 s on 16 vCPUs (Intel Xeon).", "r²SCAN+U+rVV10 single point (18 atoms, 75 k-points, spin-polarised): 47 s on 16 vCPUs (Intel Xeon).", "Together these used 22 vCPU-minutes."]}}